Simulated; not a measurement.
{"material": "amorphous C₈₂H₁₈ at 2.378 g/cm³", "nominal_atomic_percent": {"C": 82.0, "H": 18.0}, "how_its_cells_were_made": "Learned potentials (NEPs) cooled 6 melts of about 111 atoms (starting temperature 4000 K) at 35 to 560 K/ps, at the stated density. Of several coolings of each, the amorphous one of lowest energy was annealed by the learned potential PET-MAD. The amorphous ones were 5 from NEP89. VASP, in r²SCAN+rVV10 without spin, then relaxed each glass's atoms at 0 K. Springs hindered gas molecules from forming while it was hot. The density is an input. So fast a quench leaves far more dangling bonds than a real film has, and the composition may really crystallise or unmix.", "remarks": ["Some of these results are doubtful; see the notes after them."], "cell": "Number 2 of 5. One cell's values scatter about the glass's.", "atoms_in_the_cell": {"C": 92, "H": 20}, "structure": {"method": "A learned potential's quench, last relaxed in r²SCAN+rVV10 by our DFT code.", "cubic_cell_side_angstrom": 9.228, "positions_angstrom": {"C": [[4.11, 4.16, 7.99], [0.81, 5.08, 2.85], [1.82, 0.42, 3.9], [4.18, 0.36, 1.37], [5.12, 5.75, 2.13], [2.35, 9.05, 9.1], [4.19, 4.43, 5.6], [7.27, 5.45, 4.4], [2.42, 7.7, 0.18], [0.06, 4.08, 3.46], [8.17, 6.5, 0.07], [0.4, 0.69, 4.01], [2.62, 8.01, 6.58], [7.13, 0.98, 7.07], [7.73, 4.25, 3.5], [5.78, 1.44, 7.44], [4.66, 6.81, 7.67], [8.85, 0.01, 6.06], [4.11, 0.66, 6.25], [1.45, 0.85, 7.11], [4.87, 1.02, 2.5], [7.61, 8.98, 6.71], [4.38, 3.54, 6.6], [3.31, 3.72, 1.75], [4.88, 8.0, 2.88], [6.97, 3.95, 2.19], [4.61, 0.2, 4.88], [8.33, 1.66, 8.86], [2.44, 8.37, 3.96], [6.7, 3.68, 8.06], [2.48, 5.97, 4.46], [3.22, 5.62, 5.76], [6.92, 2.42, 1.79], [8.28, 1.93, 7.36], [2.8, 3.84, 3.15], [9.16, 8.76, 4.84], [2.19, 5.27, 9.13], [4.88, 2.13, 6.35], [5.44, 2.35, 2.28], [5.85, 9.16, 2.96], [3.46, 2.05, 8.98], [5.27, 8.18, 8.01], [1.44, 6.57, 9.07], [6.53, 6.61, 4.05], [9.08, 1.07, 2.62], [3.04, 5.0, 1.06], [7.44, 6.45, 6.68], [0.2, 1.37, 6.39], [6.63, 0.26, 0.63], [4.18, 8.26, 1.64], [3.49, 7.3, 1.01], [0.3, 7.39, 4.42], [5.0, 5.47, 8.09], [7.6, 5.38, 5.78], [3.38, 0.78, 0.31], [4.0, 0.9, 3.7], [2.66, 1.46, 3.82], [5.75, 4.49, 1.85], [2.15, 2.79, 3.79], [7.07, 7.18, 9.14], [3.87, 8.6, 3.89], [6.93, 1.8, 0.35], [6.34, 5.0, 8.23], [7.09, 7.7, 6.18], [6.57, 7.76, 4.89], [0.05, 7.28, 2.98], [0.29, 6.26, 2.17], [7.03, 0.04, 2.06], [7.83, 3.36, 7.25], [5.95, 2.48, 8.58], [4.77, 3.4, 1.39], [0.23, 6.73, 0.73], [2.16, 5.1, 3.47], [8.25, 4.17, 6.26], [3.73, 6.96, 6.44], [3.87, 5.99, 1.4], [2.67, 4.69, 8.01], [0.59, 0.91, 1.52], [6.06, 9.12, 4.47], [1.26, 0.56, 8.43], [0.8, 3.04, 4.17], [2.67, 0.14, 6.54], [7.65, 1.36, 2.59], [4.59, 3.01, 9.09], [0.12, 1.91, 4.9], [7.34, 6.1, 8.13], [5.55, 6.7, 3.0], [2.12, 4.98, 6.66], [4.94, 0.17, 7.41], [0.24, 1.09, 0.13], [6.3, 8.36, 9.06], [1.8, 7.26, 4.38]], "H": [[6.73, 0.65, 4.87], [1.84, 4.04, 6.17], [7.33, 1.5, 3.61], [1.64, 7.62, 6.8], [0.17, 7.82, 0.86], [9.19, 8.23, 2.52], [1.22, 5.59, 6.71], [5.45, 2.79, 3.28], [9.12, 6.61, 5.04], [1.58, 0.54, 1.69], [1.05, 6.71, 8.07], [9.1, 3.87, 5.69], [7.65, 8.38, 2.18], [8.28, 2.09, 4.85], [7.39, 3.39, 4.11], [4.51, 4.21, 4.59], [2.73, 2.9, 1.26], [2.71, 2.31, 8.25], [4.45, 7.34, 5.72], [5.4, 2.22, 5.4]]}}, "density": {"method": "It's an input.", "g_per_cm3": 2.38}, "pressure": {"method": "The static pressure at that density, in r²SCAN+rVV10 by our DFT code.", "known_error": "It was within 1.5 GPa of VASP's in 19 films. It depends on the quench, and isn't a prediction of a deposited film's stress.", "gpa": 6.2}, "thermal_conductivity": {"method": "Calculated by the harmonic theory of Allen and Feldman, in r²SCAN+rVV10 without spin, by our plane-wave PAW DFT code. That relaxed the cell's atoms again at its volume, to 0.003 eV/Å, and found its force constants by perturbation theory, at 500 eV and the k-point (¼, ¼, ¼). They were interpolated to 4×4×4 wavevectors. The long-ranged forces of the Born charges are left out in this cell, where the filled and empty levels at that k-point, which may be a defect's, lie within 0.5 eV, and the levels there are smeared by 0.05 eV. A mode's diffusivity sums its couplings to the others by the heat flux, and we gave that sum's delta function a Gaussian's standard deviation of 2.8 meV, which is four spacings of the lower half of the modes. The modes have Bose–Einstein statistics, and the structure is frozen at every temperature. Anharmonicity, the long free paths of sound waves, any electrons' heat and a film's interfaces are left out.", "known_error": "It failed its check, and can read far too low. For 17 films of silicon nitride, silicon and carbon at room temperature, it gave a median 0.7 of the measured value, and 0.4 to 1.0 for eight in ten. It told them apart no better than one constant does. Hydrogenated silicon came out at a third of the measured value, and a bulk diamond-like carbon at under a tenth. Three carbon films read 0.8 to 1.5 at room temperature, and 0.4 to 0.9 at 100 K.", "cautions": ["Some of these results are doubtful; see the notes after them."], "at_300_k_w_per_m_k": 1.61, "along_x_y_and_z_at_300_k_w_per_m_k": [1.43, 1.98, 1.41], "by_temperature_w_per_m_k": {"100 K": 0.404, "150 K": 0.738, "200 K": 1.07, "250 K": 1.36, "300 K": 1.61, "400 K": 1.98, "500 K": 2.23, "600 K": 2.4}, "notes_on_the_results": {"cautions": ["In this cell, halving or doubling the Gaussian changes the value at 100 K by 27%."]}}, "notes_on_the_results": {"remarks": ["1 of the 6 melts ended with crystallites or stacked layers, and is left out."]}, "run_times": ["r²SCAN+rVV10 relaxation, perturbation theory and Allen–Feldman sums in our DFT code (112 atoms): 381 s on 16 vCPUs (AMD EPYC)."]}